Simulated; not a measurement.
{"formula": "Tl3Re2OBr10", "space_group": "I4/mmm", "property": "a calculation that gave no result", "of": {"calculation": "magnetocrystalline anisotropy", "settings": {"functional": "r2SCAN", "self-consistent": false}}, "method": {"name": "magnetocrystalline anisotropy, for the crystal as relaxed in r²SCAN+rVV10", "program": "dft"}, "notes": ["The remaining notes are on the crystal's structure and ground state.", "Without a U, the gap in r²SCAN+rVV10 of a compound with moments on an open d shell can be several times too narrow.", "The magnetic orders were compared without spin–orbit coupling, which is strong on Re, and can change which is lowest.", "r²SCAN+rVV10 can choose the wrong magnetic order, or give one to a crystal that really has none."], "caution": "The crystal's structure or ground state is in some doubt; see the notes after the results.", "structure": {"cell": {"a": 7.331, "c": 17.737}, "sites": [["Tl", "2a", 0, 0, 0], ["Tl", "4d", 0, 0.5, 0.25], ["Re", "4e", 0, 0, 0.3963], ["O", "2b", 0, 0, 0.5], ["Br", "4e", 0, 0, 0.253], ["Br", "16m", 0.2412, 0.2412, 0.3886]], "relaxed_in": "r²SCAN+rVV10", "starting_structure": "a calculated one, made by putting other elements into a structure from the Materials Project or the Crystallography Open Database and relaxing it with the learned potential PET-OMat"}, "ground_state": {"method": "r²SCAN+rVV10", "program": "dft", "energy_above_hull_meV_per_atom": 49, "magnetic_order": "antiferromagnetic"}, "notes_on_the_results": {"notes": ["The anisotropy is not settled, since the spins' response to spin–orbit coupling could not be solved in second variation. Self-consistent runs, which don't need that response, weren't made.", "The remaining notes are on the crystal's structure and ground state.", "A distortion to a lower symmetry shifts atoms by up to 0.05 Å, which is averaged out in the structure that is given.", "The ground state's band edges weren't searched for again with spin–orbit coupling, so its gap with that may be too wide."]}, "run_times": {"this_calculation": ["r²SCAN single point with force-theorem magnetic anisotropy, stopped by an error (32 atoms, 3×3×3 k-mesh, spin-polarised): 5.7 min on 16 vCPUs (AMD EPYC).", "r²SCAN single point (32 atoms, 3×3×3 k-mesh, spin-polarised): 2.5 min on 16 vCPUs (Intel Xeon).", "pymatgen, Ewald sums of magnetic dipoles: 1 s on 4 vCPUs (AMD EPYC).", "Together these used 2.2 vCPU-hours."]}}